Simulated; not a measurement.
{"formula": "SrLu2O4", "space_group": "Cmcm", "property": "barrier to an ion's migration", "of": {"ion": "Sr", "charge": 2, "mechanism": "interstitial", "path": "the easiest"}, "method": {"name": "a search for hops in the learned potential PET-MAD, which gave no path to be calculated in r²SCAN", "program": "UPET 0.3.1 and ASE 3.30", "known_error": "For insulators' own interstitials we have compared only four barriers with measurements, and plain r²SCAN was 0.2 to 0.4 eV too low for F in three fluorites, and 0.06 for Ag in AgBr."}, "notes": ["The search ran in the learned potential PET-MAD, in a supercell of 70 atoms that repeats every 9.9 Å, with the crystal's lattice held. The interstitial and its saddles were then relaxed again in a cell of 280 atoms (15.5 Å), whose energies are given. The potential has no notion of charge.", "Within one search, any second potential only recalculates the energies, with no atom moved, and its figures aren't given here.", "The remaining notes are on the crystal's structure and ground state.", "The gap in r²SCAN is typically 20 to 30% too narrow, by our tests."], "caution": "The crystal's structure or ground state is in some doubt; see the notes after the results.", "structure": {"cell": {"a": 3.295, "b": 10.907, "c": 10.968}, "sites": [["Sr", "4c", 0, 0.113, 0.25], ["Lu", "8f", 0, 0.3667, 0.0721], ["O", "4a", 0, 0, 0], ["O", "4c", 0, 0.4487, 0.25], ["O", "8f", 0, 0.2639, 0.6077]], "relaxed_in": "r²SCAN", "starting_structure": "a calculated one from the Materials Project"}, "values": {"barrier_eV": null}, "ground_state": {"method": "r²SCAN", "program": "dft", "energy_above_hull_meV_per_atom": 33, "magnetic_order": "none"}, "notes_on_the_results": {"notes": ["No barrier is given, since in the learned potential PET-MAD the extra Sr takes a site of Lu and pushes that atom out, which would then move on in its place.", "The interstitial can rest in several forms. Form A is at (0.00, 0.37, 0.05), with 6 O at 2.30 to 2.60 Å and 3 Lu at 2.82 to 3.18 Å (1 atom of Lu has moved 2.5 Å). Form B, which is 0.84 eV higher, is at (0.00, 0.14, 0.75), with 4 O at 2.17 to 2.20 Å, 4 Lu at 2.83 Å and 3 Sr at 3.03 to 3.24 Å. Form C, which is 1.07 eV higher, is at (0.00, 0.31, 0.25), with 5 O at 2.15 to 2.42 Å, 2 Lu at 2.67 Å and 1 Sr at 2.72 Å. Form D, which is 1.09 eV higher, is a pair of Sr atoms 2.56 Å apart that share one Sr site.", "Energies are counted from the interstitial's lowest form. The interstitial's lowest hops are one from form B to form C, of 1.69 Å, with its saddle at 1.09 eV; one from form B to form C, in which 2 atoms move together, by 2.78 and 2.20 Å, at 1.46 eV; one from form B to form B, in which 2 atoms move together, by 3.14 and 2.78 Å, at 1.47 eV; one from form C to form C, in which 2 atoms move together, by 3.66 and 2.20 Å, at 1.47 eV; one from form C to form D, in which 2 atoms move, but not in step, by 3.68 and 1.28 Å, at 1.83 eV. Of 22 candidate hops, 16 were followed to a saddle. The search dropped 4 of the 22 beforehand, for lying over about 5 eV halfway or for sliding to another resting place.", "As the potential relaxes them, without DFT, the hops that it followed to a saddle cross the crystal along a at 1.09 eV, which fails a check and may be far off. That figure doesn't count as a value. Every barrier, place, length and energy here, but the perfect crystal's, comes from structures that the learned potential relaxed and DFT didn't.", "The remaining notes are on the crystal's structure and ground state.", "The crystal lies 33 meV per atom above another structure of this formula, one from the Materials Project in space group Pnma."]}, "run_times": {"this_property": ["The learned potential PET-MAD, relaxations and nudged elastic bands for an interstitial's hops, then single points of the smaller cell in PET-OMat (71 atoms, at least 16 paths, minima and saddles relaxed again with 281 atoms): 3.2 h on 16 vCPUs (AMD EPYC)."]}}